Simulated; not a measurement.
{"formula": "LiAl(NH2)4", "space_group": "P2_1/c", "property": "point defect", "of": {"defect": "Mg on Li's site"}, "method": {"name": "r²SCAN+rVV10 supercell at one k-point, searched from several starting structures in PBEsol, corrected for its size, and set against HSE06's band edges", "program": "VASP 6.6.1, with our DFT code for the band edges and the permittivity, and pydefect 0.10.1 for the correction"}, "notes": ["Charges from +1 to −1 were calculated, in a supercell of 112 atoms whose images lie 10.1 Å apart. There, at one mean-value k-point, away from Γ, VASP relaxed ten defect structures with PBEsol, and then, with r²SCAN+rVV10, the best at each charge that the defect held. A relaxation stops, often at its first step in the second functional, once it is predicted to gain under 4 meV more in the first or 8 meV in the second, and that gain is counted. One that runs out of steps may have up to 50 meV left. The size correction (after Kumagai and Oba) uses a static permittivity of 3.7 to 4.4 by axis.", "The remaining notes are on the crystal's structure and ground state.", "The gap in r²SCAN+rVV10 is typically 20 to 30% too narrow, by our tests."], "caution": "Some of these results are doubtful; see the notes after them.", "values": {"host_band_gap_eV": 5.01, "stable_charges": [1, 0], "further_charges_may_be_stable": true, "transition_levels": [{"charges": "+1/0", "above_valence_band_eV": null, "below_conduction_band_eV": null}], "formation_energy_with_fermi_level_at_valence_band_top_eV": {"+1": -2.6, "0": null}, "formation_energy_with_fermi_level_in_mid_gap_eV": -0.09, "growth_for_these_energies": {"chemical_potentials_from_elements_at_0_K_eV": {"Mg": -1.63, "Li": -1.01}, "in_equilibrium_with": ["N₂ gas at 1000 K and 1 bar", "solid AlN from the Materials Project", "solid LiNH₂ from the Materials Project", "solid Mg(NH₂)₂"]}}, "structure": {"cell": {"a": 7.173, "b": 7.07, "c": 11.601, "beta": 126.99}, "sites": [["Li", "4e", 0.1507, 0.0384, 0.3772], ["Al", "4e", 0.3631, 0.7373, 0.3569], ["N", "4e", 0.2063, 0.5404, 0.2252], ["N", "4e", 0.2578, 0.7409, 0.969], ["N", "4e", 0.2618, 0.5381, 0.75], ["N", "4e", 0.3113, 0.2382, 0.017], ["H", "4e", 0.1023, 0.6953, 0.4274], ["H", "4e", 0.1421, 0.5592, 0.6422], ["H", "4e", 0.2088, 0.5474, 0.1385], ["H", "4e", 0.2368, 0.2498, 0.5686], ["H", "4e", 0.2461, 0.115, 0.9605], ["H", "4e", 0.2525, 0.0942, 0.7633], ["H", "4e", 0.3657, 0.7203, 0.5742], ["H", "4e", 0.3913, 0.038, 0.2605]], "relaxed_in": "r²SCAN+rVV10", "starting_structure": "a calculated one from the Open Quantum Materials Database"}, "ground_state": {"method": "r²SCAN+rVV10", "program": "our DFT code", "energy_above_hull_meV_per_atom": 0, "magnetic_order": "none"}, "notes_on_the_results": {"notes": ["Aligned by the mean electrostatic potential, HSE06's valence-band top lies 0.69 eV below r²SCAN+rVV10's, and its conduction-band bottom 0.38 eV above r²SCAN+rVV10's, whose gap is 3.94 eV with the supercell's settings. Unless it is said below, a deep level stays put while those edges move, so its depth changes by that edge's shift.", "The level (+1/0) isn't settled: at a charge of 0, no state was found that holds its electron, but with a calculated band mass of 0.49 free-electron masses that would be bound too tightly for a hydrogen-like model. It isn't known whether the defect can turn negative.", "At a charge of +1, it has 4 N at 2.07 to 2.12 Å and 3 H at 2.56 Å, where Li had 4 N at 2.05 to 2.15 Å and 3 H at 2.43 to 2.50 Å.", "By these energies the crystal can't form from H₂ and N₂ at 1000 K and 1 bar (−0.71 eV for H and −1.03 eV for N), so the growth that needs the least of those gases is taken, whether or not it is the best.", "At a charge of −1 the extra electrons spread widely from each of the search's usual starting structures that settled in PBEsol, whose conduction band lies too low. So four distorted starting structures were relaxed again at a k-point where that band lies 0.69 eV higher. None gave a settled structure with those electrons localised in the gap. A DX centre isn't ruled out.", "These further numbers aren't settled. With a calculated band mass of 0.49 free-electron masses, a hydrogen-like model would bind the electron at a charge of 0 by roughly 0.4 eV, though it doesn't hold for so tight an orbit.", "These numbers aren't settled, and are only for information. With the Fermi level at the valence-band top, the formation energy came out at 2.16 eV or less at a charge of 0. A bound isn't a run's energy, but that of the next charge with a weakly bound carrier added.", "With the Fermi level less than 2.60 eV above the valence-band top its energy is below zero, so it would form until it had pushed the Fermi level back.", "Only the nearest neighbours are listed, so longer bonds may be left out. HSE06 often makes so wide a gap too narrow, by a few tenths of an eV or, in the widest, by over 2 eV, so levels may lie further from one edge or both than is given, and one just inside the true gap may be missed. The edges' error also passes into the formation energies of charged states, and of those with a shallow or localised carrier.", "The remaining notes are on the crystal's structure and ground state.", "Learned potentials relaxed some other structures of this formula and put them higher, and DFT didn't calculate them, so one may still be lower."], "on_the_method": {"known_error": "Twenty donors' levels were 0.15 eV from measured ones on average, but the seven deeper than 0.1 eV were 0.4 off and the worst 1.4; formation energies were 0.5 eV off for Schottky and Frenkel pairs, nearly all in halides, and a like calculation of neutral oxygen vacancies was 0.8 eV off."}}, "run_times": {"this_property": ["Our DFT code, r²SCAN single point, 2 runs (56 atoms): 7 s (96 k-points) and 12 s (24 k-points) on 16 vCPUs.", "Our DFT code, r²SCAN single point with band energies, 3 runs (56 atoms): from 5 s (24 k-points, bands at 5 k-points) to 14 s (48 k-points, bands at 4 k-points) on 16 vCPUs, summing to 28 s.", "Our DFT code, HSE06 single point (56 atoms, 12 k-points): 1.9 min on 16 vCPUs (Intel Xeon).", "Our DFT code, r²SCAN DFPT Γ-point phonons, permittivity and Born charges with their ground state (56 atoms, 24 k-points, further k-points of its own for the field's response): 1.9 min on 16 vCPUs (Intel Xeon).", "pydefect, finite-size charge corrections, 9 runs: 2 to 3 s each on 4 vCPUs (AMD EPYC), summing to 20 s.", "Its runs, timed or not, include those on the perfect crystal, and any on an element, but not those behind its hull of competing phases."]}}